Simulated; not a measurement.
{"material": "amorphous Hf₅₉Al₄₁ oxynitride with 24% N", "family": "amorphous high-κ oxides", "design": {"base": "Al", "second": "Hf", "second_percent": 59, "third": null, "third_percent": 0, "fourth": null, "fourth_percent": 0, "nitrogen": 24}, "nominal_atomic_percent": {"Al": 15.75, "Hf": 22.67, "N": 14.78, "O": 46.8}, "method": "One cell of this glass, which learned potentials quenched from the melt and DFT then relaxed. One cell's values scatter about the glass's. Springs kept the hot anions from pairing. So fast a quench leaves more disorder than a real glass has, and the composition may really crystallise or unmix. VASP then calculated the cells in r²SCAN+rVV10 at one k-point, without spin. A cell counts as relaxed if no force is over 0.15 eV/Å. A learned potential proposes how the ions follow a strain or a field, and directions in which it slides are pinned. That can leave one cell's modulus a fifth too high. The moduli are Voigt's averages, an upper bound. Neighbours are counted within 1.32 times the cation's usual distance to its three nearest anions, and their means are over the cations. The mean bond length averages each kind of bond's median. The formation energy is from the elements' crystals and molecules, whose runs had their own cutoff and k-meshes, with no correction. The electrons' responses are plain r²SCAN's. The spectrum is of independent electrons on a finer mesh, with the empty bands raised by HSE06's shift. Tauc's line is fitted where α is 30,000 to 200,000 per cm, and no gap is given where it ends well below the cells' lowest transitions. The index is at 633 nm, from ε∞ in a finite field, with that spectrum's dispersion.", "check_against_measurements": {"summary": "Against measurements on dense films and bulk glasses of oxides and oxynitrides, this method's mean error, and its root-mean-square error in a change, were: density 1% low and 5% (45 cases); Young's modulus 18% low and 21% (29 cases); index 1% high and 3% (34 cases); dielectric constant κ 3% low and 37% (76 cases); Tauc gap 13% low and 23% (31 cases, and 1 with no value). Over amorphous materials of all sorts, they were 1% high and 2% for 50 bond lengths, and 1% high and 13% for 53 coordination numbers. No formation energy or thermal conductivity was compared.", "properties": {"density": {"bar": "met", "least_change_taken_as_resolved": "12%"}, "Young's modulus": {"bar": "missed, with an error in a change of 21% (23% among films), against a bar of 11% and 64% for predicting no change", "least_change_taken_as_resolved": "26%"}, "refractive index": {"bar": "missed, with an error in a change of 4.1% among films, against a bar of 3.5% and 19% for predicting no change", "least_change_taken_as_resolved": "7%"}, "dielectric constant κ": {"bar": "missed, with an error in a change of 37% (45% among films), against a bar of 15% and 90% for predicting no change", "least_change_taken_as_resolved": "57%"}, "Tauc gap": {"bar": "missed, with an error in a change of 23%, against a bar of 9% and 39% for predicting no change", "least_change_taken_as_resolved": "26%"}, "mean bond length": {"bar": "missed, with an error in a change of 2.7% among films, against a bar of 2% and 22% for predicting no change", "least_change_taken_as_resolved": "4%"}, "mean coordination number": {"bar": "missed, with an error in a change of 13% (15% among films), against a bar of 10% and 69% for predicting no change", "least_change_taken_as_resolved": "17%"}}}, "atoms_in_the_cell": {"Al": 15, "Hf": 23, "N": 15, "O": 46}, "density_g_per_cm3": 7.708, "youngs_modulus_gpa": 166.69, "mean_coordination": 5.474, "mean_bond_length_angstrom": 2.046, "formation_energy_ev_per_atom": -3.0, "static_dielectric_constant": 16.679, "refractive_index": 2.124, "tauc_gap_ev": 4.1, "bulk_modulus_gpa": 150.576, "shear_modulus_gpa": 63.356, "electronic_dielectric_constant": 4.35, "hse06_gap_between_levels_at_gamma_ev": 4.104, "failures": [], "structure_from_the_learned_potential": {"cubic_cell_side_angstrom": 10.56, "positions_angstrom": {"Al": [[2.752, 3.027, 5.919], [8.524, 5.227, 3.241], [0.359, 8.373, 3.232], [3.29, 5.305, 7.372], [7.817, 0.926, 4.97], [10.245, 0.564, 2.667], [6.639, 4.174, 9.512], [0.342, 8.99, 0.414], [5.229, 2.311, 0.246], [5.004, 9.415, 6.656], [8.829, 1.705, 9.531], [9.044, 6.184, 9.528], [4.79, 1.336, 5.214], [6.47, 5.269, 1.598], [8.321, 3.407, 7.153]], "Hf": [[3.532, 7.676, 1.337], [7.429, 2.527, 2.302], [4.18, 2.029, 7.968], [0.649, 4.305, 8.442], [9.479, 5.926, 6.049], [1.701, 10.175, 5.552], [10.366, 3.152, 0.806], [6.517, 6.394, 7.088], [3.525, 10.273, 10.16], [7.867, 8.455, 4.784], [2.163, 8.134, 8.134], [3.776, 7.589, 4.766], [0.539, 0.6, 8.371], [2.649, 1.701, 2.564], [3.456, 4.657, 1.437], [5.069, 4.481, 4.513], [5.578, 7.492, 9.788], [7.937, 9.265, 7.95], [8.243, 8.345, 1.219], [0.619, 6.186, 0.985], [1.382, 5.292, 4.071], [5.372, 10.135, 2.694], [10.229, 2.456, 5.016]], "N": [[10.26, 4.906, 10.265], [0.058, 2.422, 9.33], [3.305, 8.739, 6.49], [9.828, 7.551, 10.544], [2.565, 3.609, 7.647], [9.136, 0.095, 8.792], [6.467, 3.659, 0.693], [7.162, 5.929, 9.206], [8.969, 1.487, 3.607], [4.69, 3.077, 5.89], [4.983, 6.164, 0.937], [8.213, 7.591, 6.796], [3.591, 8.281, 9.651], [9.936, 9.52, 1.868], [6.746, 4.357, 3.299]], "O": [[3.913, 0.65, 3.794], [1.328, 4.308, 1.965], [4.231, 8.454, 3.04], [5.464, 6.354, 5.279], [0.805, 1.59, 1.64], [1.533, 8.138, 1.459], [5.035, 0.947, 9.627], [1.054, 0.759, 3.895], [10.046, 3.816, 6.823], [2.964, 1.234, 6.008], [7.544, 4.805, 6.513], [5.905, 1.245, 1.595], [1.92, 6.177, 8.093], [2.682, 0.848, 8.663], [4.707, 6.146, 8.031], [5.103, 3.406, 9.089], [9.008, 3.965, 2.042], [0.72, 6.414, 5.522], [8.3, 6.543, 4.415], [3.77, 3.575, 3.2], [1.855, 8.612, 4.22], [2.461, 5.988, 0.301], [0.084, 6.577, 2.916], [9.812, 4.483, 4.399], [3.147, 5.47, 5.496], [7.789, 10.116, 6.072], [5.58, 8.918, 5.062], [3.171, 0.097, 1.492], [9.893, 5.95, 8.014], [5.138, 9.053, 0.822], [7.33, 8.632, 10.018], [5.253, 0.58, 6.822], [8.34, 2.178, 6.01], [3.018, 6.191, 3.008], [7.802, 2.976, 8.753], [9.734, 8.953, 4.445], [6.292, 1.145, 4.17], [7.201, 9.162, 2.872], [0.395, 1.164, 6.406], [3.527, 2.715, 0.811], [8.704, 1.834, 0.718], [5.939, 8.548, 7.89], [0.82, 9.352, 7.189], [1.328, 9.66, 9.714], [7.857, 6.408, 1.788], [1.559, 3.308, 4.663]]}}, "structure_relaxed_by_dft": {"cubic_cell_side_angstrom": 10.554, "positions_angstrom": {"Al": [[2.738, 2.995, 5.923], [8.52, 5.233, 3.244], [0.388, 8.363, 3.21], [3.283, 5.3, 7.37], [7.807, 0.948, 4.97], [10.242, 0.556, 2.68], [6.619, 4.184, 9.517], [0.353, 8.978, 0.415], [5.216, 2.303, 0.23], [5.01, 9.403, 6.647], [8.813, 1.707, 9.538], [9.04, 6.171, 9.528], [4.786, 1.327, 5.207], [6.474, 5.274, 1.605], [8.312, 3.42, 7.157]], "Hf": [[3.535, 7.672, 1.329], [7.397, 2.524, 2.314], [4.176, 2.017, 7.957], [0.639, 4.304, 8.435], [9.477, 5.932, 6.041], [1.681, 10.15, 5.55], [10.339, 3.144, 0.825], [6.508, 6.409, 7.064], [3.509, 10.275, 10.156], [7.896, 8.482, 4.762], [2.152, 8.116, 8.132], [3.774, 7.595, 4.751], [0.544, 0.605, 8.369], [2.641, 1.696, 2.563], [3.486, 4.645, 1.411], [5.03, 4.483, 4.508], [5.581, 7.483, 9.776], [7.936, 9.268, 7.942], [8.246, 8.346, 1.201], [0.627, 6.164, 0.995], [1.393, 5.28, 4.069], [5.371, 10.12, 2.684], [10.216, 2.463, 5.025]], "N": [[10.259, 4.892, 10.261], [0.045, 2.416, 9.335], [3.298, 8.733, 6.496], [9.834, 7.546, 10.525], [2.557, 3.599, 7.646], [9.131, 0.092, 8.81], [6.417, 3.664, 0.71], [7.152, 5.94, 9.205], [8.964, 1.489, 3.608], [4.675, 3.069, 5.881], [4.989, 6.165, 0.932], [8.223, 7.595, 6.778], [3.569, 8.265, 9.656], [9.941, 9.508, 1.867], [6.731, 4.372, 3.308]], "O": [[3.917, 0.654, 3.785], [1.325, 4.305, 1.973], [4.233, 8.456, 3.025], [5.466, 6.354, 5.266], [0.797, 1.583, 1.646], [1.524, 8.113, 1.48], [5.028, 0.938, 9.609], [1.066, 0.759, 3.894], [10.039, 3.811, 6.815], [2.967, 1.21, 6.007], [7.546, 4.819, 6.504], [5.886, 1.241, 1.581], [1.914, 6.16, 8.096], [2.669, 0.857, 8.661], [4.701, 6.14, 8.026], [5.099, 3.398, 9.075], [8.98, 3.976, 2.046], [0.741, 6.402, 5.532], [8.311, 6.567, 4.397], [3.751, 3.554, 3.18], [1.875, 8.594, 4.213], [2.469, 5.969, 0.3], [0.088, 6.569, 2.928], [9.807, 4.484, 4.399], [3.157, 5.471, 5.496], [7.8, 10.12, 6.06], [5.581, 8.921, 5.047], [3.161, 0.075, 1.503], [9.878, 5.938, 8.012], [5.133, 9.045, 0.806], [7.329, 8.631, 9.998], [5.262, 0.573, 6.811], [8.322, 2.197, 6.006], [3.05, 6.168, 3.014], [7.807, 3.0, 8.766], [9.779, 8.974, 4.445], [6.289, 1.153, 4.155], [7.215, 9.16, 2.856], [0.398, 1.166, 6.405], [3.507, 2.694, 0.79], [8.664, 1.847, 0.727], [5.943, 8.52, 7.868], [0.805, 9.343, 7.195], [1.337, 9.656, 9.716], [7.861, 6.416, 1.775], [1.556, 3.3, 4.676]]}}, "run_times": ["melt and quench on the learned potential PET-MAD-S 1.6 (with VASP's single points, to correct its pressure), 6 runs (99 to 101 atoms): 4,730 to 13,164 s each on 4 vCPUs (AMD EPYC, Intel Xeon).", "r²SCAN+rVV10 relaxation in VASP, 6 runs (99 to 101 atoms): 284 to 522 s each on 16 vCPUs (AMD EPYC, Intel Xeon).", "r²SCAN response to a field in VASP, 4 runs (99 to 101 atoms): 1,007 to 1,410 s each on 16 vCPUs (AMD EPYC, Intel Xeon).", "r²SCAN+rVV10 force constants in VASP, 4 runs (99 to 101 atoms): 442 to 802 s each on 16 vCPUs (AMD EPYC, Intel Xeon).", "r²SCAN+rVV10 elastic constants in VASP, 6 runs (99 to 101 atoms): 790 to 1,364 s each on 16 vCPUs (AMD EPYC, Intel Xeon).", "HSE06 levels in VASP, 4 runs (99 to 101 atoms): 143 to 249 s each on 16 vCPUs (AMD EPYC, Intel Xeon).", "r²SCAN optical spectrum in VASP, 4 runs (99 to 101 atoms): 590 to 1,070 s each on 16 vCPUs (AMD EPYC, Intel Xeon)."]}